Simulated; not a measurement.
{"formula": "Cu2O3", "space_group": "Fdd2", "property": "point defect", "of": {"defect": "O vacancy", "site": ["O", "16b", 0.018, 0.3318, 0.1223]}, "method": {"name": "r²SCAN supercell at one k-point, searched from several starting structures in PBEsol, corrected for its size, and set against HSE06's band edges", "program": "VASP 6.6.1, with our DFT code for the band edges and the permittivity, and pydefect 0.10.1 for the correction", "known_error": "Seven anion vacancies' levels were 0.6 eV from measured ones on average; formation energies were 0.5 eV off for Schottky and Frenkel pairs, nearly all in halides, and a like calculation of neutral oxygen vacancies was 0.8 eV off."}, "caution": "Some of these results are doubtful; see the notes after them.", "values": {"host_band_gap_eV": 1.54, "stable_charges": [2, 1, 0], "further_charges_may_be_stable": true, "transition_levels": [{"charges": "+2/+1", "above_valence_band_eV": 1.17, "below_conduction_band_eV": 0.37}, {"charges": "+1/0", "above_valence_band_eV": 1.54, "below_conduction_band_eV": 0.01, "kind": "probably a shallow donor"}], "formation_energy_with_fermi_level_at_valence_band_top_eV": {"+2": -2.01, "+1": -0.84, "0": 0.69}, "formation_energy_with_fermi_level_in_mid_gap_eV": -0.47, "growth_for_these_energies": {"chemical_potentials_from_elements_at_0_K_eV": {"O": 0.0}, "in_equilibrium_with": ["the phases into which the crystal would decompose, in its place"]}, "unpaired_electrons": {"+2": 0, "+1": 1, "0": 0}}, "structure": {"cell": {"a": 9.577, "b": 11.875, "c": 3.446}, "sites": [["Cu", "16b", 0.1165, 0.2031, 0], ["O", "8a", 0, 0, 0.0763], ["O", "16b", 0.018, 0.3318, 0.1223]], "relaxed_in": "r²SCAN", "starting_structure": "a calculated one from the Alexandria database"}, "ground_state": {"method": "r²SCAN", "program": "our DFT code", "energy_above_hull_meV_per_atom": 73, "magnetic_order": "none"}, "notes_on_the_results": {"notes": ["Charges from +2 to 0 were calculated, in a supercell of 80 atoms whose images lie 9.6 Å apart. There, at one mean-value k-point, away from Γ, VASP relaxed seven defect structures with PBEsol, and then, with r²SCAN, the best at each charge that the defect held. A relaxation stops, often at its first step in the second functional, once it is predicted to gain under 4 meV more in the first or 8 meV in the second, and that gain is counted. One that runs out of steps may have up to 50 meV left. The size correction (after Kumagai and Oba) uses a static permittivity of 11.3 to 17.8 by axis, from our DFT code's perturbation theory with r²SCAN. That functional gives this crystal a direct gap of only 0.42 eV, so the permittivity is a rough one, from a coarse k-mesh that avoids the points of high symmetry. Of two sites it is on the one that is lowest at a charge of +2, by 1.17 eV in PBEsol. Its other charges were started only there, and on another site its levels may differ.", "Aligned by the mean electrostatic potential, HSE06's valence-band top lies 0.88 eV below r²SCAN's, and its conduction-band bottom 0.31 eV above r²SCAN's, whose gap is 0.36 eV with the supercell's settings. Unless it is said below, a deep level stays put while those edges move, so its depth changes by that edge's shift.", "At a charge of +1 and 0 the electron has a wide orbital made of the band's own states, so that electron's energy is counted from the conduction-band bottom, and moves with it from r²SCAN to HSE06.", "At a charge of +2, its 3 nearest Cu (at first 1.85 to 1.88 Å away) move by 0.1 to 0.4 Å outwards. At a charge of +1, with one unpaired electron and 41% of the atoms' spin on two Cu, its 3 nearest Cu (at first 1.85 to 1.88 Å away) move by 0.1 to 0.4 Å outwards. At a charge of 0, its 3 nearest Cu (at first 1.85 to 1.88 Å away) move by 0.1 to 0.4 Å outwards.", "By these energies the crystal can't form from O₂ at 1000 K and 1 bar (−1.10 eV for O), so, of the growths that its competing phases allow, the one that needs the least of that gas is taken, whether or not it is the best. These energies put the crystal 71 meV per atom above its competing phases of other formulas, so it is taken as level with them, which narrows the chemical potentials' range or fixes them.", "The following capture's numbers are only for information, and aren't settled, since a carrier has a wide orbital, which so small a cell confines. At a charge of +1 the defect can capture a hole from the valence-band top, which frees 1.17 eV. The atoms then move, by 0.5 amu^½ Å in mass-weighted distance, and give 0.03 eV to phonons, so the emission peaks at 1.14 eV. They relax too little within the cell for the phonons' energy to be told from noise, but by a classical estimate the band is 0.09 eV wide at half its height at 300 K. As it came, that energy is 47 meV, for a Huang–Rhys factor of 0.6, which is only for information. The two states' parabolas cross 10.9 eV up, which is the classical barrier to capture without light. Any error in HSE06's gap passes into these energies.", "No run was made at a negative charge, since the search stops where PBEsol shows no level of the defect's own for more electrons, so such a state isn't ruled out. Not every starting structure settled in the search for a distortion that traps an electron at a charge of +2, so a lower state at a charge of +1 may have been missed.", "With the Fermi level less than 1.01 eV above the valence-band top its energy is below zero, so it would form until it had pushed the Fermi level back. No growth is in equilibrium with so unstable a crystal. Its own atoms' chemical potentials are on average 0.07 eV higher than those that are used, and one element's may be many times that, which would shift the formation energies, but not the levels.", "The level (+1/0) is probably shallow, since nearly all of its depth is the correction for the cell's size.", "The remaining notes are on the crystal's structure and ground state.", "In r²SCAN, a gap as narrow as this crystal's is often half the real one, or less."]}, "run_times": {"this_property": ["Our DFT code, r²SCAN single point (10 atoms, 160 k-points): 12 s on 4 vCPUs (Intel Xeon).", "Our DFT code, HSE06 single point with band energies (10 atoms, 192 k-points, bands at 3 k-points): 3.2 min on 16 vCPUs (Intel Xeon).", "Our DFT code, r²SCAN single point with band energies (10 atoms, 192 k-points, bands at 4 k-points): 13 s on 4 vCPUs (Intel Xeon).", "Our DFT code, r²SCAN DFPT permittivity and Born charges with their ground state (10 atoms, 81 k-points): 12 min on 4 vCPUs (Intel Xeon).", "Our DFT code, r²SCAN DFPT Γ-point phonons with their ground state (10 atoms, 81 k-points): 15 min on 16 vCPUs (AMD EPYC).", "pydefect, finite-size charge corrections, 9 runs: 1 to 2 s each on 4 vCPUs (AMD EPYC), summing to 17 s.", "Its runs, timed or not, include those on the perfect crystal, and any on an element, but not those behind its hull of competing phases."]}}